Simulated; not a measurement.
{"formula": "Sr2BiV3O11", "space_group": "P-1", "property": "point defect", "of": {"defect": "V vacancy", "site_is_one_of": [["V", "2i", 0.1392, 0.1114, 0.8351], ["V", "2i", 0.3423, 0.7634, 0.5391], ["V", "2i", 0.3683, 0.5769, 0.237]]}, "method": {"name": "r²SCAN supercell at one k-point, searched from several starting structures in PBEsol, corrected for its size, and set against HSE06's band edges", "program": "VASP 6.6.1, with our DFT code for the band edges and the permittivity, and pydefect 0.10.1 for the correction"}, "notes": ["Charges from +3 to −5 were calculated, in a supercell of 68 atoms whose images lie 9.7 Å apart. There, at one mean-value k-point, away from Γ, VASP relaxed 77 defect structures with PBEsol, and then, with r²SCAN, the best at each charge that the defect held. A relaxation stops, often at its first step in the second functional, once it is predicted to gain under 4 meV more in the first or 8 meV in the second, and that gain is counted. One that runs out of steps may have up to 50 meV left. The size correction (after Kumagai and Oba) uses a static permittivity of 12.8 to 20.0 by axis.", "The band edges are HSE06's, by our DFT code, 4.0 eV apart. Aligned by the mean electrostatic potential, HSE06's valence-band top lies 0.52 eV below r²SCAN's, and its conduction-band bottom 0.50 eV above r²SCAN's, whose gap is 3.03 eV with the supercell's settings. These values leave out spin–orbit coupling, which narrows the ground state's gap by 0.09 eV. Unless it is said below, a deep level stays put while those edges move, so its depth changes by that edge's shift.", "Each charge's spin was chosen at a k-point that splits degenerate levels, and in PBEsol unless another came close there, so a higher one may be the true one. Only the nearest neighbours are listed, so longer bonds may be left out."], "caution": "Some of these results are doubtful; see the notes after them.", "values": {"stable_charges": null, "transition_levels": null, "formation_energy_with_fermi_level_at_valence_band_top_eV": null, "formation_energy_with_fermi_level_in_mid_gap_eV": null}, "structure": {"cell": {"a": 6.984, "b": 7.009, "c": 10.225, "alpha": 98.87, "beta": 95.76, "gamma": 92.54}, "sites": [["Sr", "2i", 0.147, 0.2543, 0.4761], ["Sr", "2i", 0.1583, 0.6079, 0.8646], ["Bi", "2i", 0.3468, 0.076, 0.1406], ["V", "2i", 0.1392, 0.1114, 0.8351], ["V", "2i", 0.3423, 0.7634, 0.5391], ["V", "2i", 0.3683, 0.5769, 0.237], ["O", "2i", 0.0451, 0.0578, 0.2327], ["O", "2i", 0.084, 0.2584, 0.9726], ["O", "2i", 0.1634, 0.4655, 0.2633], ["O", "2i", 0.1861, 0.9139, 0.489], ["O", "2i", 0.2002, 0.2576, 0.7301], ["O", "2i", 0.1998, 0.6041, 0.5986], ["O", "2i", 0.3276, 0.7493, 0.1375], ["O", "2i", 0.3285, 0.9719, 0.8927], ["O", "2i", 0.4686, 0.1264, 0.3506], ["O", "2i", 0.4734, 0.6596, 0.4055], ["O", "2i", 0.4926, 0.4026, 0.1561]], "relaxed_in": "r²SCAN", "starting_structure": "a calculated one from the Materials Project"}, "ground_state": {"method": "r²SCAN", "program": "our DFT code", "energy_above_hull_meV_per_atom": 0, "magnetic_order": "none"}, "notes_on_the_results": {"notes": ["The defect's levels aren't settled, since at a charge of −5 the whole cell rearranged. Started from the same rearrangement, the perfect supercell gains nothing that matters in PBEsol, so the rearrangement is the defect's own, and reaches too far for this cell.", "The study goes on without counting those runs of the defect, so none of the numbers below is settled. That leaves no calculated state at a charge of −5, though one there may be stable. It may lie far lower, so any formation energy below may be far too high, and any charge beyond those that were calculated is a guess. As the Fermi level rises through the gap, the defect's charge goes from +3 to +2, then 0, then −1, then −2, then −3. (+3/+2) lies 0.08 eV above the valence-band top and 3.97 eV below the conduction-band bottom. (+2/0) lies 1.38 eV above the valence-band top and 2.67 eV below the conduction-band bottom. It takes more than one electron at once (negative U), and there the charge +1 lies 0.21 eV higher. (0/−1) lies 2.20 eV above the valence-band top and 1.85 eV below the conduction-band bottom. (−1/−2) lies 2.24 eV above the valence-band top and 1.81 eV below the conduction-band bottom. (−2/−3) lies 2.55 eV above the valence-band top and 1.50 eV below the conduction-band bottom.", "At a charge of −3, one O atom nearby moves 3.3 Å, into the empty site, and then has 1 O at 1.52 Å. At a charge of −2, with one unpaired electron and 96% of the atoms' spin on two O, one O atom nearby moves 1.2 Å, and then has 1 O at 1.36 Å, while 2 other O atoms move 0.7 to 0.8 Å away from the site. At a charge of −1, with two unpaired electrons and 87% of the atoms' spin on two O, one O atom nearby moves 1.2 Å towards the site, and then has 1 O at 1.25 Å. At a charge of 0, with one unpaired electron and 94% of the atoms' spin on three O, one O atom nearby moves 1.4 Å, into the empty site, and then has 2 O at 1.35 to 1.38 Å. At a charge of +2, with one unpaired electron and 85% of the atoms' spin on three O, one O atom nearby moves 1.6 Å, into the empty site, and then has 1 O at 1.30 Å, while one other O atom moves 1.4 Å, and 4 atoms have between them formed 2 O–O bonds of 1.30 Å.", "Formation energy, not settled: 4.75 eV with the Fermi level in mid-gap (1.92 eV at the valence-band top and −0.41 eV at the conduction-band bottom), under the conditions of growth that favour the defect most, with a chemical potential, counted from the element at 0 K, of −6.45 eV for V, in equilibrium with O₂ gas at 1000 K and 1 bar, solid Sr₂V₂O₇ from the Materials Project and solid SrBiVO₅ from OQMD. Under the conditions that favour it least, it costs 3.27 eV more. Where the energy is below zero, the defect would form until it had moved the Fermi level.", "At a charge of −1 the defect can capture a hole from the valence-band top, which frees 2.20 eV. Its luminescence isn't settled, since its levels aren't, so these numbers are only for information. The atoms then move, by 11.2 amu^½ Å in mass-weighted distance, and give 1.57 eV to phonons, so the emission peaks at 0.62 eV. Of that relaxation, 0.30 eV is the correction for the cell's size, mostly for the ions' polarisation beyond it. The motion and its forces are only those within the cell. By the forces that set off that motion, the phonons' mean energy is 34 meV, and so the Huang–Rhys factor is 46. That makes the band 0.55 eV wide at half its height in the cold, and 0.72 eV at 300 K. The two states' parabolas cross 0.06 eV up, which is the classical barrier to capture without light. Any error in HSE06's gap passes into these energies.", "At a charge of −3 and −5 at least one starting structure didn't settle, or rearranged the whole cell, and is left out. It didn't settle on every site, so a lower one may have been missed. At a charge of −3 or above, the vacancy's holes can bond the anions around it in many ways. So further starting structures brought those anions together, or moved one towards the empty site. The most promising new structures, if any, were also relaxed in r²SCAN, and count where it finds them clearly lower. A still lower one isn't ruled out. That near the valence-band top, and at so high a charge, (+3/+2) may not lie in the gap at all, given the error of the correction for the cell's size.", "These further numbers aren't settled. A state at a charge of −5 isn't counted, since the whole cell rearranged. If it is counted, then by r²SCAN's own states, at +3, +2, +1, 0, −1, −2, −3 and −5, (−2/−5) lies 1.69 eV below the conduction-band bottom.", "The remaining notes are on the crystal's structure and ground state.", "Without spin–orbit coupling, a wide gap in r²SCAN of an oxide of Bi is typically within about 10% of the measured edge of absorption."], "on_the_method": {"known_error": "This sort of defect wasn't checked systematically, but donors' levels deeper than 0.1 eV were 0.4 eV from measured ones on average, and anion vacancies' 0.6 eV; formation energies were 0.5 eV off for Schottky and Frenkel pairs, nearly all in halides, and a like calculation of neutral oxygen vacancies was 0.8 eV off."}}, "run_times": {"this_property": ["Our DFT code, r²SCAN single point (34 atoms, 24 k-points): 10 s on 16 vCPUs (AMD EPYC).", "Our DFT code, HSE06 single point with band energies (34 atoms, 12 k-points, bands at 2 k-points): 3.6 min on 16 vCPUs (AMD EPYC).", "Our DFT code, r²SCAN single point with band energies (34 atoms, 40 k-points, bands at 4 k-points): 15 s on 16 vCPUs (AMD EPYC).", "Our DFT code, r²SCAN DFPT Γ-point phonons, permittivity and Born charges with their ground state (34 atoms, 24 k-points, further k-points of its own for the field's response): 2.3 min on 16 vCPUs (Intel Xeon).", "pydefect, finite-size charge corrections, 85 runs: 2 to 8 s each on 4 vCPUs, summing to 4.6 min.", "Its runs, timed or not, include those on the perfect crystal, and any on an element, but not those behind its hull of competing phases."]}}